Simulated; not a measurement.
{"formula": "TiV4Mo", "space_group": "P2_1/m", "property": "relaxed structure and formation energy", "method": {"name": "r²SCAN", "program": "dft", "known_error": "On magnetic metals in our tests, it missed measured formation enthalpies by 0.08 eV per atom and volumes by 2% on average. Its competing phases and elements may have used any of our builds. Put on one zero, their energies agreed within 0.13 meV per atom in nine of ten, but about one magnetic run in fifty ended in another state."}, "notes": ["A learned potential took the relaxation's first steps, and DFT finished it. No distortion of lower symmetry was looked for, except any that an order of spins or orbitals brings, so the crystal may be unstable against one.", "The hull is built from a list of measured and predicted phases of these elements, in the same method. Most of those were relaxed by a learned potential and then loosely by DFT, which in a few left the potential's cell as it was.", "In our tests the cohesive energies of 22 transition metals missed by 0.4 eV per atom on average, and a compound carries its elements' errors in proportion.", "The states at the Fermi level are averaged over about 0.1 eV.", "A label such as V1 counts that element's sites, in the structure's order.", "The formation energy is relative to ω-Ti (lower in r²SCAN than its usual form), bcc V and bcc Mo.", "Our list of phases has no other structure of this formula, so none was compared.", "r²SCAN can give a metal moments that are too large, or that the real one lacks, and can choose the wrong order.", "r²SCAN's large moments on V made several metals' volumes over 5% too large in our tests."], "values": {"formation_energy_eV_per_atom": -0.046, "energy_above_hull_meV_per_atom": 14, "cohesive_energy_eV_per_atom": 4.88, "band_gap_eV": 0.0, "states_at_fermi_level_per_eV_per_atom": 0.75, "unenhanced_sommerfeld_coefficient_mJ_per_K2_per_mol_of_atoms": 1.77, "density_g_per_cm3": 6.58, "volume_Å3_per_atom": 14.63, "magnetic_order": "antiferromagnetic", "kind_of_order_is_decided_in_this_method": true, "net_moment_μB_per_formula_unit": 0.0, "dimensions_of_bonding": 3, "is_polar": false, "nearest_neighbours_Å": {"V–Mo": 2.59, "V–V": 2.63, "Ti–V": 2.66}, "neighbours": {"Ti": "12 V (6 at 2.66 to 2.67 and 6 at 3.04 to 3.14 Å) and 2 Mo at 2.70 and 2.71 Å", "V1": "8 V at 2.63 to 3.10 Å, 3 Ti at 2.66 Å and 3 Mo at 3.10 Å", "V2": "3 Mo (2 at 2.63 and 1 at 3.18 Å), 8 V at 2.63 to 3.03 Å and 3 Ti (1 at 2.67 and 2 at 3.05 Å)", "V3": "3 Mo (1 at 2.59 and 2 at 3.14 Å), 8 V at 2.63 to 3.10 Å and 3 Ti (2 at 2.66 and 1 at 3.04 Å)", "V4": "3 Mo (1 at 2.62 and 2 at 2.64 Å), 8 V at 2.68 to 3.03 Å and 3 Ti (2 at 3.11 and 1 at 3.14 Å)", "Mo": "12 V (6 at 2.59 to 2.64 and 6 at 3.10 to 3.18 Å) and 2 Ti at 2.70 and 2.71 Å"}, "lowest_mixture_of_other_formulas": [{"formula": "TiV2", "space_group": "I4/mmm", "share_of_atoms": 0.5, "formation_energy_eV_per_atom": -0.016, "structure_is_from": "Alexandria"}, {"formula": "V3Mo2", "space_group": "R-3m", "share_of_atoms": 0.4, "formation_energy_eV_per_atom": -0.121, "structure_is_by_analogy": true}, {"formula": "V14Mo", "space_group": "P-1", "share_of_atoms": 0.1, "formation_energy_eV_per_atom": -0.04, "structure_is_from": "our own calculations"}], "energy_above_that_mixture_meV_per_atom": 14}, "structure": {"cell": {"a": 5.407, "b": 4.328, "c": 7.957, "beta": 109.5}, "sites": [["Ti", "2e", 0.1267, 0.25, 0.2546], ["V", "2e", 0.1165, 0.25, 0.918], ["V", "2e", 0.1345, 0.25, 0.5915], ["V", "2e", 0.6289, 0.25, 0.5743], ["V", "2e", 0.6186, 0.25, 0.917], ["Mo", "2e", 0.6237, 0.25, 0.2472]], "relaxed_in": "r²SCAN", "before_relaxation": {"source": "a calculated one from the Alexandria database", "space_group": "P2_1/m", "cell": {"a": 5.276, "b": 4.355, "c": 7.94, "beta": 108.74}, "sites": [["Ti", "2e", 0.1281, 0.25, 0.2562], ["V", "2e", 0.119, 0.25, 0.9192], ["V", "2e", 0.1278, 0.25, 0.5936], ["V", "2e", 0.6198, 0.25, 0.5706], ["V", "2e", 0.6247, 0.25, 0.9175], ["Mo", "2e", 0.6256, 0.25, 0.2479]]}}, "run_times": {"relaxation_and_ground_state": ["The learned potential PET-OMat, first guess at the structure, which DFT may not use (12 atoms): 9 s on 4 vCPUs (AMD EPYC).", "r²SCAN single point, 3 runs (12 atoms): from 12 s (200 k-points, light settings) to 16 s (60 k-points, spin-polarised) on 4 vCPUs (AMD EPYC), summing to 40 s.", "r²SCAN single point, 58 runs (spin-polarised): from 10 s (12 atoms, 200 k-points, light settings) to 76 s (24 atoms, 96 k-points, light settings) on 16 vCPUs, summing to 25 min.", "r²SCAN relaxation, 5 runs (spin-polarised): from 38 s (12 atoms, 240 k-points, 8 steps) to 78 s (12 atoms, 240 k-points, 7 steps) on 16 vCPUs, summing to 4.1 min.", "r²SCAN single point (12 atoms, 200 k-points, spin-polarised, light settings): 30 s on 16 vCPUs (AMD EPYC).", "r²SCAN single point with band energies (12 atoms, 490 k-points, bands at 360 k-points, spin-polarised): 82 s on 16 vCPUs (AMD EPYC).", "Together these used 8.4 vCPU-hours."]}}